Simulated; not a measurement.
{"formula": "ZnGeO3", "space_group": "R3c", "property": "electronic permittivity and Born charges", "method": {"name": "HSE06 perturbation theory, with the ions held, on the structure from r²SCAN", "program": "dft", "known_error": "In our tests of HSE06 on 19 crystals without moments, the electronic permittivity was typically 2% from the measured one, and at worst 35% too low."}, "notes": ["The indices and the reflectance, at normal incidence, hold well below the gap and above the vibrations, and the polarisability is by Clausius and Mossotti's relation. A single permittivity is a mean over directions, and the single index and the reflectance follow from the mean electronic permittivity. The principal indices are listed lowest first, and the birefringence is their spread.", "Tensors have x along a and y in the plane of a and b, and a Born tensor is that of the atom at its site's listed position, with a row for each direction of the field.", "The structure's stability wasn't tested in HSE06.", "The remaining notes are on the crystal's structure and ground state.", "The gap of an oxide of Zn, Cd, In or tetravalent Sn in r²SCAN is often half the real one."], "structure": {"cell": {"a": 5.016, "c": 13.052}, "sites": [["Zn", "6a", 0, 0, 0], ["Ge", "6a", 0, 0, 0.2238], ["O", "18b", 0.0542, 0.345, 0.2967]], "relaxed_in": "r²SCAN", "starting_structure": "a calculated one from the Open Quantum Materials Database"}, "values": {"electronic_permittivity": 4.05, "refractive_index": 2.01, "principal_refractive_indices": [1.996, 2.021, 2.021], "birefringence": 0.025, "reflectance_below_the_gap": 0.113, "electronic_polarisability_Å3_per_formula_unit": 5.71, "electronic_permittivity_tensor": [[4.09, 0, 0], [0, 4.09, 0], [0, 0, 3.99]], "born_charges_e": [{"site": "Zn", "mean": 2.32, "tensor": [[2.39, 0.01, 0], [-0.01, 2.39, 0], [0, 0, 2.19]]}, {"site": "Ge", "mean": 4.35, "tensor": [[4.33, 0.25, 0], [-0.25, 4.33, 0], [0, 0, 4.39]]}, {"site": "O", "mean": -2.22, "tensor": [[-1.99, -0.03, 0.12], [-0.01, -2.49, -0.57], [0.22, -0.59, -2.19]]}]}, "ground_state": {"method": "r²SCAN", "program": "dft", "energy_above_hull_meV_per_atom": 81, "magnetic_order": "none"}, "notes_on_the_results": {"notes": ["The remaining notes are on the crystal's structure and ground state.", "Another structure of this formula, one from the Materials Project in space group R-3, lies 65 meV per atom below the crystal."]}, "run_times": {"this_property": ["HSE06 single point (10 atoms, 4×4×4 k-mesh): 14 s on 16 vCPUs (Intel Xeon).", "HSE06 DFPT permittivity and Born charges with their ground state (10 atoms, 4×4×4 k-mesh, 4×4×4 k-mesh for the field's response in a reduced basis, 3×3×3 k-mesh for the exact exchange in that response): 3.5 min on 16 vCPUs (AMD EPYC).", "Together these used 61 vCPU-minutes."]}}